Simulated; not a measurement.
{"formula": "La2Pd3AlGe4", "space_group": "P-4m2", "property": "Bader charges", "method": {"name": "r²SCAN, with Bader's analysis of the density", "program": "our DFT code", "known_error": "In our tests on over 100 crystals, our DFT code's and VASP's mean charges of an element differed by 0.01 e in the median, and by about 0.3 e at most, in perchlorates, where our DFT code's match a calculation with all the electrons."}, "notes": ["Sites are numbered by element in the order of the structure's list, and are given only where an element's atoms differ by 0.05 e or more.", "A Bader charge is not an oxidation state: in a salt it's usually smaller, and in an alloy it also counts how the atoms share the space.", "Our own script averages the atoms' charges, and gives any maximum of the density on a bond between two like atoms of a non-metal or metalloid to those atoms.", "Electrons between the atoms, as in an electride, count as an atom's unless the density has a maximum there."], "structure": {"cell": {"a": 4.287, "c": 10.673}, "sites": [["La", "2g", 0, 0.5, 0.2578], ["Pd", "1a", 0, 0, 0], ["Pd", "2g", 0, 0.5, 0.6261], ["Al", "1b", 0.5, 0.5, 0], ["Ge", "1c", 0.5, 0.5, 0.5], ["Ge", "1d", 0, 0, 0.5], ["Ge", "2g", 0, 0.5, 0.8598]], "relaxed_in": "r²SCAN", "starting_structure": "a calculated one from the Alexandria database"}, "values": {"mean_charges_e": {"La": 1.58, "Pd": -0.84, "Al": 1.48, "Ge": -0.53}, "charges_of_unlike_sites_e": {"Pd1": -0.79, "Pd2": -0.86, "Ge1": -0.02, "Ge2": -0.01, "Ge3": -1.05}, "mean_basin_volumes_Å3": {"La": 21.7, "Pd": 20.6, "Al": 10.2, "Ge": 20.2}}, "ground_state": {"method": "r²SCAN", "program": "our DFT code", "energy_above_hull_meV_per_atom": 50, "magnetic_order": "none"}, "run_times": {"this_property": ["Our DFT code, r²SCAN single point with Bader charges (10 atoms, 432 k-points): 38 s on 4 vCPUs (AMD EPYC)."]}}